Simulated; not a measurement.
{"formula": "C16H12NiO12", "space_group": "P-1", "property": "Bader charges", "method": {"name": "r²SCAN+rVV10, with Bader's analysis of the density", "program": "our DFT code", "known_error": "In our tests on over 100 crystals, our DFT code's and VASP's mean charges of an element differed by 0.01 e in the median, and by about 0.3 e at most, in perchlorates, where our DFT code's match a calculation with all the electrons."}, "notes": ["Sites are numbered by element in the order of the structure's list, and are given only where an element's atoms differ by 0.05 e or more.", "A Bader charge is not an oxidation state: in a salt it's usually smaller, and in an alloy it also counts how the atoms share the space.", "Our own script averages the atoms' charges, and gives any maximum of the density on a bond between two like atoms of a non-metal or metalloid to those atoms.", "The remaining notes are on the crystal's structure and ground state.", "Without a U, the gap in r²SCAN+rVV10 of a compound with moments on an open d shell can be several times too narrow.", "r²SCAN+rVV10 can choose the wrong magnetic order, or give one to a crystal that really has none."], "caution": "The crystal's structure or ground state is in some doubt; see the notes after the results.", "values": {"mean_charges_e": {"Ni": 1.37, "H": 0.47, "C": 0.48, "O": -1.22}, "charges_of_unlike_sites_e": {"H1": 0.64, "H2": 0.63, "H3": 0.63, "H4": 0.13, "H5": 0.63, "H6": 0.15, "C1": 1.56, "C2": 0.02, "C3": 0.02, "C4": 0.48, "C5": 1.76, "C6": 0.02, "C7": 0.01, "C8": -0.01, "O1": -1.22, "O2": -1.26, "O3": -1.23, "O4": -1.23, "O5": -1.16, "O6": -1.25}, "mean_basin_volumes_Å3": {"Ni": 8.9, "H": 3.0, "C": 8.4, "O": 15.4}}, "structure": {"cell": {"a": 4.904, "b": 6.287, "c": 12.21, "alpha": 76.31, "beta": 85.35, "gamma": 85.59}, "sites": [["Ni", "1a", 0, 0, 0], ["H", "2i", 0.091, 0.6109, 0.0666], ["H", "2i", 0.1274, 0.0904, 0.1835], ["H", "2i", 0.2717, 0.6537, 0.9552], ["H", "2i", 0.3509, 0.3461, 0.2209], ["H", "2i", 0.4046, 0.0267, 0.1206], ["H", "2i", 0.4252, 0.1065, 0.6583], ["C", "2i", 0.0513, 0.7851, 0.614], ["C", "2i", 0.0982, 0.5236, 0.4538], ["C", "2i", 0.1279, 0.3952, 0.3734], ["C", "2i", 0.2625, 0.6991, 0.4428], ["C", "2i", 0.3125, 0.3239, 0.8261], ["C", "2i", 0.3235, 0.4432, 0.2836], ["C", "2i", 0.4498, 0.7542, 0.3513], ["C", "2i", 0.4797, 0.624, 0.2722], ["O", "2i", 0.0507, 0.9081, 0.6769], ["O", "2i", 0.1906, 0.482, 0.8587], ["O", "2i", 0.2332, 0.7079, 0.0236], ["O", "2i", 0.2256, 0.1077, 0.1095], ["O", "2i", 0.2388, 0.8223, 0.5223], ["O", "2i", 0.2712, 0.1222, 0.8661]], "relaxed_in": "r²SCAN+rVV10", "starting_structure": "a measured one from the Crystallography Open Database"}, "ground_state": {"method": "r²SCAN+rVV10", "program": "our DFT code", "energy_above_hull_meV_per_atom": 132, "magnetic_order": "ferromagnetic", "kind_of_order_is_decided_in_this_method": false}, "notes_on_the_results": {"notes": ["The remaining notes are on the crystal's structure and ground state.", "Its volume ends 7% smaller than in the measured structure from which it began. The calculation leaves out thermal and zero-point expansion.", "The magnetic order is undecided, since the lowest states are too close to rank with confidence."]}, "run_times": {"this_property": ["Our DFT code, r²SCAN+rVV10 single point with Bader charges (41 atoms, 128 k-points, spin-polarised): 65 s on 16 vCPUs (AMD EPYC)."]}}